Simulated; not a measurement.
{"formula": "V5W4Mo", "space_group": "P4/mmm", "property": "orbital make-up of the electronic states", "method": {"name": "r²SCAN, with Löwdin's projections of the states", "program": "our DFT code", "known_error": "In our tests on 61 crystals, our DFT code and VASP agreed within 0.05 eV on a centre and 1 point on a share nine times in ten, but another choice of orbitals often changes a share by 10 to 60% of itself, and typically moves a centre by 0.1 eV, or by 0.3 for an early metal's d and 0.7 for a metal's p."}, "notes": ["Our DFT code projects the states on free atoms' orbitals, made orthogonal by Löwdin's method, and our own script averages over energy, so counts and shares are approximate.", "A shell's centre is the mean energy of the middle 80% of its filled states, over all its element's atoms, and its marks are the means around their 10% and 90% points. Its count includes its share of the bonds, so a formally empty shell has one too.", "Energies are from the Fermi level, and states are counted down to −17 eV. A shell may have gaps between its marks, so its centre is a mean and needn't be a level. Weight in a distant band can pull a mark far out, and the centre too.", "Densities of states are of both spins, and are converged to about 5%, except beside narrow peaks and in dips. Those at the Fermi level are averaged over about 0.1 eV, so beside a steep edge they take in its tail.", "The rest of the states lies in shells that aren't named, such as most elements' outer s, or in no orbital, as between the atoms. Most metals' empty p shells aren't projected on, so their neighbours' counts and shares take in part of that weight.", "These states are calculated without spin–orbit coupling, which would split W 5d."], "structure": {"cell": {"a": 3.063, "c": 15.33}, "sites": [["V", "1a", 0, 0, 0], ["V", "2g", 0, 0, 0.2002], ["V", "2g", 0, 0, 0.4008], ["W", "2h", 0.5, 0.5, 0.1001], ["W", "2h", 0.5, 0.5, 0.3001], ["Mo", "1d", 0.5, 0.5, 0.5]], "relaxed_in": "r²SCAN", "starting_structure": "a calculated one from the Alexandria database"}, "values": {"filled_shells": {"V 3d": {"electrons_per_atom": 3.9, "centre_eV": -1.6, "lower_mark_eV": -3.7, "upper_mark_eV": -0.3}, "W 5d": {"electrons_per_atom": 5.0, "centre_eV": -2.18, "lower_mark_eV": -4.0, "upper_mark_eV": -0.5}, "Mo 4d": {"electrons_per_atom": 5.4, "centre_eV": -2.09, "lower_mark_eV": -3.8, "upper_mark_eV": -0.5}}, "states_at_the_fermi_level_per_eV_per_atom": 0.79, "mean_states_per_eV_per_atom_in_ranges_from_the_fermi_level": {"−1.5 to 0 eV": 1.4, "−0.3 to 0 eV": 1.12, "0 to 0.3 eV": 0.56, "0 to 1.5 eV": 0.49}, "shares_at_the_fermi_level_percent": {"V 3d": 48, "W 5d": 29, "Mo 4d": 7, "the rest": 17}, "states_at_the_fermi_level_per_eV_per_atom_of_its_element": {"V 3d": 0.76, "W 5d": 0.57, "Mo 4d": 0.52}}, "ground_state": {"method": "r²SCAN", "program": "our DFT code", "energy_above_hull_meV_per_atom": 6, "magnetic_order": "none"}, "notes_on_the_results": {"notes": ["Within 1.5 eV of the Fermi level the density of states, per eV and atom and averaged over about 0.1 eV, is highest (1.80) at −0.55 eV. It stays above half of that from −2.33 to −0.03 eV, which reaches beyond those 1.5 eV. Within 1.5 eV of the Fermi level it is lowest (0.36) at +0.70 eV."]}, "run_times": {"this_property": ["Our DFT code, r²SCAN single point with density of states (10 atoms, 432 k-points, 2,205-point k-mesh for the density of states): 15 s on 16 vCPUs (AMD EPYC)."]}}